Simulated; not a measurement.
{"formula": "Ba4Sn3O10", "space_group": "I4/mmm", "property": "lattice thermal conductivity", "of": {"temperature_K": 600}, "method": {"name": "the phonons' Boltzmann equation with three-phonon, four-phonon and isotope scattering, and wave-like tunnelling between branches, on forces from r²SCAN", "program": "The DFT code, phono3py 4.13 and FourPhonon 1.3, with our own scripts for the force constants", "known_error": "In our test of r²SCAN near 300 K on 7 crystals with such strongly damped phonons, it was typically a factor of 1.4 from the measured value, and mostly too low."}, "notes": ["The crystal is taken as perfectly ordered, and any mixing of its elements on one kind of site, as in a solid solution, would usually lower the conductivity, and greatly if their masses differ widely.", "The conductivity is a mean over directions, for the perfect lattice as it is at 0 K, whether or not that survives to this temperature.", "The force constants were fitted to the forces in 68 randomly displaced supercells, with Born charges found by perturbation theory with r²SCAN.", "The strongest bonds set the cubic forces' share, which says little of a loosely held atom.", "The carriers' medians are weighted by the heat that each mode carries, and that of the free path needn't be the product of the other two. These medians follow whichever modes still carry the heat, so more scattering can raise them.", "Branches are counted from the lowest at each wavevector.", "The phonons' mesh has 486 wavevectors, and a listed mode's share of the heat is that of all its equivalent wavevectors together. The modes nearest Γ also stand for the longer waves that the mesh misses, so their shares, and those of the lowest frequencies, depend on the mesh. The four-phonon rates are sampled at random, so the lifetime and share of a mode that is scattered mostly that way can be far off.", "Tunnelling between branches is in the conductivity, and is left out of the shares of the heat and of the medians.", "The grains' walls are taken to scatter every phonon. The values by axis within one grain have the bulk crystal's tunnelling.", "An element's sites are numbered in the order in which the structure lists them.", "Wavevectors q are in the reciprocal axes of the conventional cell.", "The values leave out spin–orbit coupling.", "The remaining notes are on the crystal's structure and ground state.", "The gap of an oxide of Zn, Cd, In or tetravalent Sn in r²SCAN is often half the real one."], "caution": "Some of these results are doubtful; see the notes after them.", "structure": {"cell": {"a": 4.143, "c": 29.83}, "sites": [["Ba", "4e", 0, 0, 0.2969], ["Ba", "4e", 0, 0, 0.4313], ["Sn", "2a", 0, 0, 0], ["Sn", "4e", 0, 0, 0.1387], ["O", "4c", 0, 0.5, 0], ["O", "4e", 0, 0, 0.0692], ["O", "4e", 0, 0, 0.2078], ["O", "8g", 0, 0.5, 0.1379]], "relaxed_in": "r²SCAN", "starting_structure": "a calculated one from the Alexandria database"}, "values": {"conductivity_W_per_m_K": 2.7, "conductivity_by_axis_W_per_m_K": {"a": 3.2, "b": 3.2, "c": 1.8}, "isotopically_pure_conductivity_W_per_m_K": 2.7, "conductivity_in_100_nm_grains_W_per_m_K": 2.3, "conductivity_by_axis_within_one_100_nm_grain_W_per_m_K": {"a": 2.7, "b": 2.7, "c": 1.4}, "frequency_below_which_heat_is_carried_in_100_nm_grains_cm-1": {"50%": 81, "90%": 309}, "percent_of_heat_by_the_lowest_three_branches_in_100_nm_grains": 44, "lattice_thermal_diffusivity_mm2_per_s": 1.0, "isochoric_heat_capacity_MJ_per_m3_K": 2.61, "heat_carriers": {"median_free_path_nm": 10, "median_speed_km_per_s": 2.9, "median_lifetime_ps": 3.8, "percent_of_heat_capacity_that_carries_half_the_heat": 0.9}, "frequency_below_which_heat_is_carried_cm-1": {"50%": 65, "90%": 292}, "percent_of_heat_by_frequency_cm-1": {"0 to 50": 33, "50 to 100": 33, "100 to 150": 9, "150 to 200": 8, "200 to 250": 3, "250 to 300": 4, "300 to 350": 3, "350 to 400": 1, "400 to 450": 0, "450 to 500": 0, "over 500": 5}, "percent_of_heat_by_branch": {"1": 18, "2": 19, "3": 16, "4": 4, "5": 5, "6": 1, "7 to 51": 36}, "modes_that_carry_the_most_heat": [{"branch": 3, "at": "q = (1/9, 0, 1/3)", "equivalent_wavevectors": 8, "frequency_cm-1": 55, "speed_km_per_s": 5.2, "lifetime_ps": 8.1, "percent_of_heat": 5.3}, {"branch": 2, "at": "q = (1/9, 0, 1/3)", "equivalent_wavevectors": 8, "frequency_cm-1": 33, "speed_km_per_s": 3.2, "lifetime_ps": 16, "percent_of_heat": 4.0}, {"branch": 1, "at": "q = (1/9, 0, 0)", "equivalent_wavevectors": 4, "frequency_cm-1": 28, "speed_km_per_s": 3.3, "lifetime_ps": 24, "percent_of_heat": 3.7}, {"branch": 3, "at": "q = (1/9, 0, 0)", "equivalent_wavevectors": 4, "frequency_cm-1": 52, "speed_km_per_s": 5.4, "lifetime_ps": 8.8, "percent_of_heat": 3.6}, {"branch": 1, "at": "q = (1/9, 0, 1/3)", "equivalent_wavevectors": 8, "frequency_cm-1": 31, "speed_km_per_s": 3.1, "lifetime_ps": 13, "percent_of_heat": 3.1}, {"branch": 3, "at": "q = (0, 0, 1/3)", "equivalent_wavevectors": 2, "frequency_cm-1": 21, "speed_km_per_s": 5.7, "lifetime_ps": 43, "percent_of_heat": 2.8}, {"branch": 2, "at": "q = (1/9, 0, 0)", "equivalent_wavevectors": 4, "frequency_cm-1": 31, "speed_km_per_s": 3.3, "lifetime_ps": 17, "percent_of_heat": 2.6}, {"branch": 2, "at": "q = (1/9, 0, 2/3)", "equivalent_wavevectors": 8, "frequency_cm-1": 38, "speed_km_per_s": 3.0, "lifetime_ps": 14, "percent_of_heat": 2.4}], "heat_capacity_weighted_anharmonic_linewidth_percent_of_frequency": 5.2, "cubic_forces_at_classical_thermal_displacements_percent_of_harmonic": 22, "four_phonon_percent_of_heat_carrying_phonons_scattering": 15, "tunnelling_percent_of_conductivity": 19}, "ground_state": {"method": "r²SCAN", "program": "dft", "energy_above_hull_meV_per_atom": 0, "magnetic_order": "none"}, "notes_on_the_results": {"notes": ["The conductivity would be 17% higher without four-phonon scattering, and 1% lower in the relaxation-time approximation.", "Our own correction for the longest sound waves, which phono3py's mesh samples poorly, gives 8% of the conductivity.", "Tunnelling isn't calculated again for the mean values without four-phonon scattering, with one isotope of each element and in grains, but is held at 0.52 W/(m K).", "By the fitted force constants, the lowest optical mode at Γ is 58 cm⁻¹, moving the atoms mostly perpendicular to c, with 58% of its kinetic energy on Ba (38% on Ba1 and 20% on Ba2), 30% on Sn (30% on Sn2) and 12% on O; and the lowest mode of the waves that double the cell, at the zone-boundary point q = (0, 0, 1), is 28 cm⁻¹, moving the atoms mostly perpendicular to c, with 48% of its kinetic energy on Ba (36% on Ba2 and 12% on Ba1), 36% on Sn (21% on Sn2 and 16% on Sn1) and 15% on O. Under 40 cm⁻¹ the fit can be off by tens of cm⁻¹, and can hide a weak instability.", "At 600 K its phonons are strongly damped. Heat then also shifts their frequencies, which is left out, and can change the value by a third or more.", "A separate calculation of its harmonic spectrum, by frozen waves, found no imaginary mode at its own wavevectors."]}, "run_times": {"this_property": ["Drawing of randomly displaced supercells: 1 s on 4 vCPUs (AMD EPYC).", "r²SCAN single point, 42 runs: from 9 s (51 atoms, 12 k-points) to 26 s (85 atoms, 3 k-points) on 16 vCPUs, summing to 8.7 min.", "r²SCAN single point, 30 runs: from 12 s (51 atoms, 3 k-points) to 23 s (68 atoms, 3 k-points) on 4 vCPUs (AMD EPYC), summing to 9.7 min.", "r²SCAN DFPT permittivity and Born charges with their ground state (17 atoms, 81 k-points, further k-points of its own for the field's response): 18 s on 16 vCPUs (AMD EPYC).", "phono3py and FourPhonon, phonon Boltzmann transport with three-phonon scattering and randomly sampled four-phonon processes, after a fit of force constants to given forces (17 atoms, 486 three-phonon q-points): 6.7 min on 16 vCPUs (AMD EPYC).", "Together these used 4.8 vCPU-hours."]}}